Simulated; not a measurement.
{"formula": "Sr3Pd2Sn9", "space_group": "Immm", "property": "Mössbauer parameters", "of": {"nucleus": "119Sn"}, "method": {"name": "r²SCAN", "program": "dft", "known_error": "In our tests its isomer shifts missed 27 measured ones by 0.12 mm/s on average, and its splittings were typically a quarter off, and too large for tin(II)."}, "notes": ["The parameters are for atoms at rest. Velocities are for the γ ray of 23.87 keV. The splitting has the sign of eQVzz, for the excited level's tabulated quadrupole moment Q of −132 mb (Stone, IAEA, INDC(NDS)-0833, 2021). A site's number counts its element's sites in the structure's order.", "The isomer shift is against CaSnO₃ or SnO₂, from the density at the nucleus by a straight line that is fitted to the measured shifts of 27 sites. How well it ranks similar crystals hasn't been tested.", "Spin–orbit coupling is left out, which can move the gradients at and beside Sn. In our tests it moved some heavy elements' by next to nothing, and Bi's in Bi₂Se₃ by over half.", "The remaining notes are on the crystal's structure and ground state.", "r²SCAN puts grey tin, the reference for Sn, about 0.1 eV per atom too far below white tin, the metal (against the real difference in Mehl et al., arXiv:2010.07168). So a metal's formation energy can be about 0.1 eV too high for each Sn atom, as our fit to measured intermetallics also finds, with a wide scatter. That changes its energy above the hull only where elemental Sn is a competing phase."], "values": {"sites": {"Sn1": {"isomer_shift_mm_per_s": 2.57, "quadrupole_splitting_mm_per_s": -1.71, "Vzz_1e21_V_per_m2": 19.2, "asymmetry": 0.69, "Vzz_axis": "along b"}, "Sn2": {"isomer_shift_mm_per_s": 2.25, "quadrupole_splitting_mm_per_s": 0.69, "Vzz_1e21_V_per_m2": -8.18, "asymmetry": 0.27, "Vzz_axis": "along a"}, "Sn3": {"isomer_shift_mm_per_s": 2.38, "quadrupole_splitting_mm_per_s": 0.57, "Vzz_1e21_V_per_m2": -6.43, "asymmetry": 0.63, "Vzz_axis": "along a"}}, "mean_isomer_shift_mm_per_s": 2.34}, "structure": {"cell": {"a": 4.575, "b": 12.496, "c": 13.289}, "sites": [["Sr", "2a", 0, 0, 0], ["Sr", "4i", 0, 0, 0.3099], ["Pd", "4h", 0, 0.2004, 0.5], ["Sn", "2d", 0.5, 0, 0.5], ["Sn", "8l", 0, 0.2926, 0.1289], ["Sn", "8l", 0, 0.3636, 0.3543]], "relaxed_in": "r²SCAN", "starting_structure": "a calculated one from the Alexandria database"}, "ground_state": {"method": "r²SCAN", "program": "dft", "energy_above_hull_meV_per_atom": 124, "magnetic_order": "none"}, "notes_on_the_results": {"notes": ["By Löwdin's projections, Sn1's valence shell holds 1.48 s and 2.61 p electrons, of which the p orbital along the axis of Vzz holds 0.69 electrons, and the two across it 0.96 each on average; Sn2's valence shell holds 1.44 s and 2.56 p electrons, of which the p orbital along the axis of Vzz holds 0.92 electrons, and the two across it 0.82 each on average; Sn3's valence shell holds 1.46 s and 2.65 p electrons, of which the p orbital along the axis of Vzz holds 0.93 electrons, and the two across it 0.86 each on average. These counts move charge from anions to cations, so they compare only between sites with like neighbours, and to about 0.03 electron. In our tests such counts followed large changes of a gradient, but not always those of about 10%. In a few test crystals an s electron was worth about +3.6 mm/s of shift, and a p electron −0.4."]}, "run_times": {"this_property": ["r²SCAN single point with electric field gradients, 2 runs (14 atoms): 7 s (288 k-points) and 42 s (576 k-points) on 16 vCPUs.", "r²SCAN single point (14 atoms, 288 k-points): 27 s on 16 vCPUs (Intel Xeon).", "Together these used 20 vCPU-minutes."]}}